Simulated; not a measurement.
{"formula": "Ti3Fe2Ga", "space_group": "P4/mmm", "property": "magnetic moments under pressure", "method": {"name": "r²SCAN, from cells of slightly less and more volume with the shape and atoms relaxed, at 0 K", "program": "dft", "known_error": "In our tests of r²SCAN on three strongly magnetic metals, the net moment's fall with pressure was within 12% of the measured one in two of them, but three times too small in YFe₂, and in 29 crystals whose d ln m/d ln V was 1 or more, another meta-GGA found no magnetic order in half, and typically differed by a factor of two in the rest."}, "notes": ["The remaining notes are on the crystal's structure and ground state.", "r²SCAN puts the magnetic metals Cr, Fe and Co too low in energy beside many of their compounds, so one that has been made can seem unstable, most of all where that element is among its competing phases.", "r²SCAN can give a metal moments that are too large, or that the real one lacks, and can choose the wrong order."], "caution": "The crystal's structure or ground state is in some doubt; see the notes after the results.", "values": {"log_moment_slope_with_log_volume": 2.82, "hydrostatic_bulk_modulus_GPa": 129}, "structure": {"cell": {"a": 3.062, "c": 9.076}, "sites": [["Ti", "1a", 0, 0, 0], ["Ti", "2g", 0, 0, 0.3174], ["Fe", "2h", 0.5, 0.5, 0.1686], ["Ga", "1d", 0.5, 0.5, 0.5]], "relaxed_in": "r²SCAN", "starting_structure": "a calculated one from the Alexandria database"}, "ground_state": {"method": "r²SCAN", "program": "dft", "energy_above_hull_meV_per_atom": 24, "magnetic_order": "antiferromagnetic", "kind_of_order_is_decided_in_this_method": false}, "notes_on_the_results": {"notes": ["With 2% less and more volume (steps of 0.02 in ln V), and the shape and atoms relaxed, in the same magnetic order, the pressure changes by +2.70 and −2.47 GPa, which is a bulk modulus of 129 GPa. Each 1% of volume changes a by 0.32% and c by 0.35%.", "The integral of the spin density's size, which is 1.09 μB per atom, changes by −5.72% when squeezed and by +5.54% when stretched, so d ln m/d ln V is 2.82.", "The remaining notes are on the crystal's structure and ground state.", "The magnetic order is undecided, since the lowest states are too close to rank with confidence."]}, "run_times": {"this_property": ["r²SCAN relaxation in a fixed cell, 5 runs (12 atoms, 512 k-points, spin-polarised): from 12 s to 25 s (both of those: 1 step) on 16 vCPUs, summing to 88 s."]}}